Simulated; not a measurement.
{"formula": "OsSe2", "space_group": "Pa-3", "property": "relaxed structure and ground state", "method": {"name": "r²SCAN", "program": "ABINIT 10.8.3", "in_general": "The crystal is relaxed with density functional theory in ABINIT, a plane-wave PAW code, using r²SCAN, a meta-GGA functional, with spin. DFT starts from a learned potential's guess (PET-MAD or PET-OMat) where that lies near the starting structure, and from the starting structure too where the guess goes far. A few collinear magnetic orders are tried wherever a moment survives, and the relaxation keeps the starting symmetry unless such an order lowers it. All this is at 0 K, for perfectly ordered crystals, without zero-point energy, spin–orbit coupling, a Hubbard U or long-range dispersion forces. ABINIT's PAW files are the JTH set, which was made with PBE."}, "structure": {"cell": {"a": 5.98}, "sites": [["Os", "4a", 0, 0, 0], ["Se", "8c", 0.3785, 0.3785, 0.3785]], "relaxed_in": "r²SCAN", "starting_structure": "a measured one from the Crystallography Open Database", "before_relaxation": {"space_group": "Pa-3", "cell": {"a": 5.946}, "sites": [["Os", "4a", 0, 0, 0], ["Se", "8c", 0.382, 0.382, 0.382]]}}, "values": {"volume_Å3_per_atom": 17.82, "density_g_per_cm3": 10.81, "formation_energy_eV_per_atom": -0.272, "band_gap_eV": 0.0, "magnetic_order": "none"}, "measured": ["Measured at an unlisted temperature: a = 5.946 Å (Stassen and Heyding, Canadian Journal of Chemistry, 1968; COD 9012407). The relaxed volume is 1.7% larger. In the measured cell, the relaxed fractional coordinates put every atom within 0.04 Å of its measured place."], "notes_on_the_results": {"notes": ["Relaxed OsSe₂: space group Pa-3, 12 atoms in the primitive cell, 17.82 Å³ per atom, 10.81 g/cm³", "Neighbours: Os has 6 Se at 2.49 Å [OsSe₆ octahedron, angles 85 to 95°]. Se has 3 Os at 2.49 Å and 1 Se at 2.52 Å.", "Formation energy: −0.272 eV per atom, from hcp Os (space group P6_3/mmc) and trigonal Se (space group P3_121).", "Magnetism: no moments. No lower state came from starting with parallel spins.", "Band gap (r²SCAN): none, or under 0.05 eV, as the valence and conduction bands touch or nearly do. The density of states at the Fermi level, averaged over about 0.1 eV, is under 0.02 per eV per atom."]}, "run_times": {"this_calculation": ["ABINIT, r²SCAN single point, 4 runs (12 atoms): from 50 s (108 k-points, light settings) to 1.8 min (108 k-points, spin-polarised, light settings) on 16 vCPUs (Intel Xeon), summing to 5.1 min.", "The learned potential PET-OMat, finite-difference Hessian to precondition DFT's relaxation (12 atoms): 12 s on 4 vCPUs (AMD EPYC).", "ABINIT, r²SCAN relaxation (12 atoms, 5×5×5 k-mesh, 2 steps): 1.7 min on 16 vCPUs (Intel Xeon).", "ABINIT, r²SCAN single point with band energies (12 atoms, 250 k-points, bands at 130 k-points): 2.8 min on 16 vCPUs (Intel Xeon).", "Together these used 2.6 vCPU-hours."]}}